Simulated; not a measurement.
{"fragment": "Hacac", "formula": "C5H8O2", "abbreviations": {"Hacac": "acetylacetone (enol), C5H8O2"}, "face": "PtSi(011)", "about": "Part of a network of reactions for the thermal atomic layer deposition of PtSi on itself. The slab was cut from the crystal at rev-vdW-DF2's lattice (a = 5.657, b = 3.626, c = 5.967 Å), and is 8.2 Å thick, with its lowest 50% of atoms held and Si outermost. In rev-vdW-DF2 it had the lowest surface energy of 37 endings of 9 low-index faces that aren't polar, each in its smallest cell, at chemical potentials midway between those of the film's equilibria with its two neighbouring solids. In rev-vdW-DF2's tests of this slab with Cl, CO and an adatom, a finer k-mesh than the energies' moved an energy of adsorption by up to 0.02 eV (1.4%), and more held layers by 0.11 eV (9.7%), where the percentages are of those energies' mean size.", "method": "Plane-wave PAW DFT. rev-vdW-DF2 made the structures and vibrations, from starts that learned potentials proposed, and r²SCAN+rVV10, optB88-vdW and RPBE are single points on those structures. optB88-vdW is close kin to rev-vdW-DF2, so their agreement shows little, and RPBE has no dispersion, so it binds large fragments too weakly. A star marks what is adsorbed. Each fragment is alone in its cell on a clean face, where a film that grows is crowded and rough. Energies are electronic, with no zero-point energy unless they say so. The slab is Pt48Si48, with its lowest 48 atoms held, in a cell of 1.58 nm² by 25 Å, with a dipole correction. Its k-mesh is 2×2 shifted for structures and 2×2 shifted for energies, which are extrapolated from a Gaussian smearing of 0.2 eV. Each energy had a search for lower electronic states. rev-vdW-DF2's also tested for a magnet, and the other methods have spin only where it found one. Free molecules and solids were relaxed in rev-vdW-DF2 too, in cells and meshes of their own, and each method has one cutoff for them and the slab. Atoms count as bonded within 1.22 times the sum of their covalent radii plus 0.1 Å, and hollows of different stacking aren't told apart. Wavenumbers are with the slab held still, so by the reduced mass the stretch of a bond to one of its atoms is too low, by up to about half where that atom is much the lighter.", "search": "The learned potential PET-MAD relaxed 112 starts, which were made by docking it at random sites. It then tried 96 changes to the lowest. Another learned potential relaxed 144 more starts. DFT relaxed 4 of the proposed structures.", "known_errors": ["Against 9 binding energies of H, O and small molecules on Ru, Rh and Ir, derived from measurements, the mean absolute error was 0.33 eV (29% of the mean size) in rev-vdW-DF2, 0.49 (43%) in r²SCAN+rVV10, 0.33 (29%) in optB88-vdW and 0.29 (25%) in RPBE. In rev-vdW-DF2, all of them were too strong. RPBE's error is mostly that of NH₃ and two alkanes, which it binds too weakly or not at all. In rev-vdW-DF2, 7 differences between them of over 0.2 eV (0.61 on average) were 25% off, and 100% had the right sign. So rev-vdW-DF2 missed our pass mark (0.2 eV and 25%, with differences under 50% off and 85% right in sign). Trends between faces are barely tested. No measured case had a halogen, a precursor or a large ligand, or was on Mo or a compound.", "A random 75 early fragments were searched again, about three times as hard and from another seed. In rev-vdW-DF2 that found a state over 0.1 eV lower (3% of a mean formation energy) in 6 of them, by at most 0.8 eV. The larger ones among them had had about 50 to 65 starts on PET-MAD, where later ones have 112."], "first_starts_that_became_something_else_on_PET-MAD": {"CH3CCHC(CH3)O* + OH*": 3}, "adsorption_energy_eV": {"reaction": "Hacac(g) → Hacac*", "rev-vdW-DF2": -1.97, "r²SCAN+rVV10": -2.4, "optB88-vdW": -2.07, "RPBE": -0.76, "range": "1.64 eV, 91% of their mean size (0.43 eV without RPBE)", "signs": "agree"}, "formation_energy_eV": {"reaction": "5 CH4(g) + 2 H2O(g) → Hacac* + 8 H2(g)", "rev-vdW-DF2": 3.33, "r²SCAN+rVV10": 3.62, "optB88-vdW": 3.16, "RPBE": 5.35, "range": "2.19 eV, 57% of their mean size (0.46 eV without RPBE)", "signs": "agree"}, "desorption": {"about": "Whole, by detailed balance with an ideal gas, assuming that every collision sticks with no barrier, on 15 sites a nm². It may react sooner. The adsorbate's atoms vibrate harmonically on a rigid slab, with imaginary modes and those under 50 cm⁻¹ raised to that, which understates the entropy of what is loosely bound.", "°C": [200, 300, 400], "rev-vdW-DF2_zero_point_change_on_adsorbing_eV": 0.03, "free_energy_of_adsorption_at_10_Pa_eV": {"rev-vdW-DF2": [-0.51, -0.21, 0.08], "r²SCAN+rVV10": [-0.94, -0.65, -0.36], "optB88-vdW": [-0.6, -0.31, -0.02], "RPBE": [0.7, 0.99, 1.28]}, "log10_rate_constant_per_s": {"rev-vdW-DF2": [-1.5, 2.0, 4.4], "r²SCAN+rVV10": [-6.1, -1.8, 1.2], "optB88-vdW": [-2.5, 1.1, 3.7], "RPBE": [11.4, 12.6, 13.4], "range": [17.5, 14.4, 12.2], "range_without_RPBE": [4.6, 3.8, 3.2]}}, "in_rev-vdW-DF2": {"bonded": "O to 1 Si; C to 1 Si", "bonds_to_the_slab_Å": {"O6–Si(s)": [1.68], "C9–Si(s)": [1.99]}, "own_bonds_Å": {"C1–C5": 1.49, "C5–O6": 1.4, "C5–C7": 1.35, "C7–C9": 1.5, "C9–C10": 1.52, "C9–O14": 1.42}, "bader_charge_e": -1.25, "bader_charges_e": {"C1": 0.04, "C5": 0.45, "O6": -1.36, "C7": -0.04, "C9": -0.04, "C10": 0.03, "O14": -1.04}, "work_function_eV": {"clean": 5.07, "with_it": 4.81}, "largest_move_of_a_slab_atom_Å": 0.11, "wavenumbers_cm-1": "52 75 91 132 160 186 211 223 246 271 297 350 375 431 494 518 609 645 787 829 886 938 1009 1017 1038 1052 1115 1170 1275 1325 1356 1363 1411 1421 1424 1438 1606 2915 2934 2974 3003 3021 3037 3070 3582", "poses_and_their_eV_above_it_on_the_structures_mesh": [["O to 1 Si; C to 1 Si", 0.0], ["O to 1 Si; C to 1 Si", 0.02], ["O to 1 Si; C to 1 Si", 0.08]], "structure_Å": "C1 0.00 0.00 2.62; H2 -0.93 -0.37 3.07; H3 0.54 0.61 3.35; H4 -0.26 0.66 1.77; C5 0.86 -1.12 2.15; O6 2.06 -0.68 1.58; C7 0.58 -2.43 2.28; H8 -0.40 -2.66 2.71; C9 1.41 -3.63 1.92; C10 0.99 -4.87 2.69; H11 1.60 -5.73 2.40; H12 1.12 -4.69 3.77; H13 -0.07 -5.11 2.50; O14 2.81 -3.46 2.15; H15 3.07 -2.57 1.85; Si(s) 2.25 -0.55 -0.09; Si(s) 1.08 -3.85 -0.03"}, "run_times": ["a search for a fragment's poses with the learned potential PET-MAD (111 atoms): 1,223 s on 16 vCPUs (AMD EPYC).", "relaxations with a learned potential, and not DFT (111 atoms): 30 s on one shared H100.", "rev-vdW-DF2 relaxation of a slab, 5 runs (96 to 111 atoms): 43 to 529 s each on 16 vCPUs (AMD EPYC, Intel Xeon).", "rev-vdW-DF2 single point on a slab, with a search for lower electronic states, 3 runs (96 to 111 atoms): 25 to 381 s each on 16 vCPUs (AMD EPYC).", "r²SCAN+rVV10 single point on a slab, with a search for lower electronic states, 2 runs (96 to 111 atoms): 137 to 469 s each on 16 vCPUs (AMD EPYC, Intel Xeon).", "optB88-vdW single point on a slab, with a search for lower electronic states, 2 runs (96 to 111 atoms): 42 to 145 s each on 16 vCPUs (AMD EPYC, Intel Xeon).", "RPBE single point on a slab, with a search for lower electronic states, 2 runs (96 to 111 atoms): 25 to 55 s each on 16 vCPUs (AMD EPYC, Intel Xeon).", "rev-vdW-DF2 force constants of an adsorbate by finite differences in the DFT code, 3 runs (111 atoms): 952 to 991 s each on 16 vCPUs (Intel Xeon)."]}